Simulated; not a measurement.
{"material": "monolayer BiOCl on Ni(110)", "family": "contacts to monolayer semiconductors", "design": {"channel": "BiOCl", "contact": "Ni", "face": "(110)"}, "method": "r²SCAN+rVV10 with PAW at 420 eV and 0.1 eV of Gaussian smearing relaxes one sheet on a slab at least 6.5 Å thick, from a structure that the learned potential PET-MAD has chosen and relaxed. A metal's values are the mean of two thicknesses. The free sheet's band edges are HSE06's, with spin–orbit shifts from r²SCAN in VASP.", "check_against_measurements": {"summary": "Against published spectra of 18 monolayers on clean conductors (such as those of Bruix et al.), hole barriers were 0.20 eV off (root mean square, and 0.64 at worst), and the change from one channel to another 0.13 eV off, while three monolayer transistors' electron barriers (Xing et al. and Liu et al.) were 0.16 to 0.63 eV under the calculated ones. The change from one contact to another is much less sure: in those spectra it was 0.23 eV off, no better than predicting no change (0.20), and in devices, mostly of thicker flakes that were calculated as one sheet, it was 0.34 eV off against 0.42, a gain that rests on one laboratory's series, with only 5 of 14 large calculated changes measured at half their size or more. One more measured contact gave no result, as its relaxation didn't settle. A later comparison, with one spectrum each of MoSSe, WSSe, PtTe₂, phosphorene, arsenene and PbI₂ (such as that of Sakano et al.), was worse: their hole barriers were 0.38 eV off (0.73 for phosphorene), and a change of channel 0.41 eV, against 0.73 for predicting none. Beyond those, only the dichalcogenides of Mo and W, PtSe₂, InSe and GaSe were compared. The other properties, the metallic compounds and most of the other contacts weren't.", "properties": {"electron barrier": {"bar": "missed, with an error of 0.23 eV in a change of contact in spectra, against 0.20 for predicting no change, though it met the bar in devices and, over all the spectra, for a change of channel", "least_change_taken_as_resolved": "0.45 eV"}, "hole barrier": {"bar": "missed, with an error of 0.23 eV in a change of contact in spectra, against 0.20 for predicting no change, though it met the bar in devices and, over all the spectra, for a change of channel", "least_change_taken_as_resolved": "0.45 eV"}}, "failed": {"a barrier's change between two contacts, against spectra": "an error in a change of 0.23 eV, against a bar of 0.40 and 0.20 for predicting no change, though it beat that against devices"}}, "no_result": "The electrons did not reach self-consistency.", "run_times": ["starting structure from the learned potential PET-MAD, 2 runs (146 to 160 atoms): 87 to 93 s each on 16 vCPUs (AMD EPYC)."]}